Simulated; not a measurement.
{"formula": "Li2AgIrF8", "space_group": "Cmmm", "property": "orbital make-up of the electronic states", "method": {"name": "r²SCAN, with Löwdin's projections of the states", "program": "our DFT code", "known_error": "In our tests on 61 crystals, our DFT code and VASP agreed within 0.05 eV on a centre and 1 point on a share nine times in ten, but another choice of orbitals often changes a share by 10 to 60% of itself, and typically moves a centre by 0.1 eV, or by 0.3 for an early metal's d and 0.7 for a metal's p."}, "notes": ["Our DFT code projects the states on free atoms' orbitals, made orthogonal by Löwdin's method, and our own script averages over energy, so counts and shares are approximate.", "A shell's centre is the mean energy of the middle 80% of its filled states, over all its element's atoms, and its marks are the means around their 10% and 90% points. Its count includes its share of the bonds, so a formally empty shell has one too.", "What a shell has below the lowest energy that is counted, as in the 2s bands of N, O and F, is left out, so its count can be short.", "Energies are from the valence-band top, and states are counted down to −12 eV. A shell may have gaps between its marks, so its centre is a mean and needn't be a level. Weight in a distant band can pull a mark far out, and the centre too.", "The shares of the highest filled and the lowest empty state are means over any states that are degenerate with them. Those within 0.3 eV can differ, since a flatter band nearby can outweigh that state.", "The rest of the states lies in shells that aren't named, such as most elements' outer s, or in no orbital, as between the atoms. Most metals' empty p shells aren't projected on, so their neighbours' counts and shares take in part of that weight.", "These states are calculated without spin–orbit coupling, which would split Ir 5d.", "The remaining notes are on the crystal's structure and ground state.", "The magnetic orders were compared without spin–orbit coupling, which is strong on Ir, and can change which is lowest.", "r²SCAN can choose the wrong magnetic order, or give one to a crystal that really has none."], "caution": "The crystal's structure or ground state is in some doubt; see the notes after the results.", "values": {"filled_shells": {"Ag 4d": {"electrons_per_atom": 9.4, "centre_eV": -2.73, "lower_mark_eV": -5.3, "upper_mark_eV": -1.4}, "Ir 5d": {"electrons_per_atom": 6.4, "centre_eV": -3.62, "lower_mark_eV": -7.4, "upper_mark_eV": -0.3}, "F 2p": {"electrons_per_atom": 5.6, "centre_eV": -4.44, "lower_mark_eV": -6.8, "upper_mark_eV": -2.3}}, "shares_within_0.3_eV_of_the_valence_band_top_percent": {"Ir 5d": 64, "F 2p": 34, "the rest": 1}, "shares_within_0.3_eV_of_the_conduction_band_bottom_percent": {"Ir 5d": 39, "F 2p": 33, "Ag 4d": 25, "the rest": 3}, "shares_of_the_highest_filled_state_percent": {"Ir 5d": 63, "F 2p": 36, "the rest": 1}, "shares_of_the_lowest_empty_state_percent": {"Ag 4d": 59, "F 2p": 35, "the rest": 5}}, "structure": {"cell": {"a": 6.483, "b": 6.563, "c": 6.818}, "sites": [["Li", "4k", 0, 0, 0.2238], ["Ag", "2b", 0.5, 0, 0], ["Ir", "2c", 0.5, 0, 0.5], ["F", "4i", 0, 0.1885, 0], ["F", "4j", 0, 0.2084, 0.5], ["F", "8o", 0.2995, 0, 0.2878]], "relaxed_in": "r²SCAN", "starting_structure": "a calculated one from the Alexandria database"}, "ground_state": {"method": "r²SCAN", "program": "our DFT code", "energy_above_hull_meV_per_atom": 26, "magnetic_order": "antiferromagnetic"}, "notes_on_the_results": {"notes": ["The remaining notes are on the crystal's structure and ground state.", "Without a U, the gap in r²SCAN of a compound with moments on an open d shell can be several times too narrow."]}, "run_times": {"this_property": ["Our DFT code, r²SCAN single point with density of states (24 atoms, 140 k-points, 576-point k-mesh for the density of states, spin-polarised): 35 s on 16 vCPUs (AMD EPYC)."]}}